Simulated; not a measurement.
{"formula": "MgPdIn", "space_group": "I4mm", "property": "electric field gradients and quadrupole couplings", "method": {"name": "r²SCAN", "program": "our DFT code", "known_error": "In our tests on 74 crystals, 83 quadrupole couplings of various elements lay typically 10% from the measured ones, and within 25% four times in five, though small ones can be far off."}, "notes": ["The gradients are for atoms at rest. Vzz is the tensor's principal value of largest size. A coupling is the size of eQVzz/h, for the isotope's tabulated quadrupole moment Q (Stone, IAEA, INDC(NDS)-0833, 2021).", "Spin–orbit coupling is left out, which can move the gradients at and beside In. In our tests it moved some heavy elements' by next to nothing, and Bi's in Bi₂Se₃ by over half.", "The gradient at Pd is what is left of large parts that cancel. In our repeats of gradients over 0.3 × 10²¹ V/m² that passed our other checks, our DFT code's and VASP's sizes differed by over a quarter at 3 of 36 sites of Pd and 12 of 55 of Pt."], "caution": "Some of these results are doubtful; see the notes after them.", "values": {"sites": {"Mg": {"Vzz_1e21_V_per_m2": 0.39, "asymmetry": 0.0, "isotope": "25Mg", "quadrupole_coupling_size_MHz": 1.87, "highest_NQR_line_MHz": 0.561}, "Pd": {"Vzz_1e21_V_per_m2": -2.12, "asymmetry": 0.0, "isotope": "105Pd", "quadrupole_coupling_size_MHz": 33.8, "highest_NQR_line_MHz": 10.1}, "In": {"Vzz_1e21_V_per_m2": -7.66, "asymmetry": 0.0, "Vzz_axis": "along c (along its bonds to Mg and Pd)", "isotope": "115In", "quadrupole_coupling_size_MHz": 143, "highest_NQR_line_MHz": 23.8}}}, "structure": {"cell": {"a": 3.408, "c": 9.309}, "sites": [["Mg", "2a", 0, 0, 0], ["Pd", "2a", 0, 0, 0.3537], ["In", "2a", 0, 0, 0.6891]], "relaxed_in": "r²SCAN", "starting_structure": "a calculated one from the Alexandria database"}, "ground_state": {"method": "r²SCAN", "program": "our DFT code", "energy_above_hull_meV_per_atom": 16, "magnetic_order": "none"}, "notes_on_the_results": {"notes": ["By Löwdin's projections, In's p orbital along the axis of Vzz holds 1.07 electrons, and the two across it 0.82 each on average. These counts move charge from anions to cations, so they compare only between sites with like neighbours, and to about 0.03 electron. In our tests such counts followed large changes of a gradient, but not always those of about 10%.", "At Mg and Pd, a coarser mesh of k-points may change the gradient by up to a quarter, or by 0.04 × 10²¹ V/m² where it is small."]}, "run_times": {"this_property": ["Our DFT code, r²SCAN single point with electric field gradients (3 atoms, 18,432 k-points): 17 s on 16 vCPUs (AMD EPYC).", "Our DFT code, r²SCAN single point with electric field gradients (3 atoms, 6,912 k-points): 24 s on 4 vCPUs (AMD EPYC).", "Our DFT code, r²SCAN single point (3 atoms, 4,000 k-points): 24 s on 4 vCPUs (AMD EPYC).", "Together these used 7.7 vCPU-minutes."]}}